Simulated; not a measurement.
{"formula": "CoNi2Pt", "space_group": "Pmm2", "property": "magnetic ground state among collinear orders", "method": {"name": "r²SCAN", "program": "dft", "known_error": "On metals of V to Ni other than oxides and halides in our tests, it told rightly whether a magnet has a net moment or is an antiferromagnet in 82 of 96, made strong magnets' net moments 14% too large on average, and gave moments to 13 of 22 that have no magnetic order. Its competing phases and elements may have used any of our builds. Put on one zero, their energies agreed within 0.13 meV per atom in nine of ten, but about one magnetic run in fifty ended in another state."}, "notes": ["The moments are spins alone, and a site's is that within a sphere whose radius is about 0.4 of its atom's shortest bond.", "A label such as Ni1 counts that element's sites, in the structure's order.", "The values with spin–orbit coupling rest on a further run, with no atom moved and the spins started along c. All the others leave it out.", "Moments that are too large can reverse the polarisation's sign, as they do in iron.", "r²SCAN puts the magnetic metals Cr, Fe and Co too low in energy beside many of their compounds, so one that has been made can seem unstable, most of all where that element is among its competing phases.", "In our tests r²SCAN made most magnetic metals' net moments too large, a few by over half. A weak moment can be several times too large, and even a large one may not be real."], "caution": "Some of these results are doubtful; see the notes after them.", "structure": {"cell": {"a": 2.602, "b": 3.587, "c": 5.133}, "sites": [["Co", "1a", 0, 0, 0], ["Ni", "1a", 0, 0, 0.4663], ["Ni", "1d", 0.5, 0.5, 0.2338], ["Pt", "1d", 0.5, 0.5, 0.7339]], "relaxed_in": "r²SCAN", "starting_structure": "a calculated one from the Alexandria database"}, "values": {"magnetic_order": "ferromagnetic", "kind_of_order_is_decided_in_this_method": true, "net_moment_μB_per_formula_unit": 3.9, "magnetisation_T": 0.95, "site_moments_μB": {"Co": 2.12, "Ni1": 0.85, "Ni2": 0.85, "Pt": 0.37}, "spin_polarisation_at_fermi_level_percent": -70, "with_spin_orbit": {"sizes_of_spin_moments_μB": {"Co": 2.12, "Ni": 0.84, "Pt": 0.37}, "net_spin_moment_μB_per_formula_unit": 3.88}, "without_it_on_the_same_k_points": {"sizes_of_spin_moments_μB": {"Co": 2.12, "Ni": 0.85, "Pt": 0.37}, "net_spin_moment_μB_per_formula_unit": 3.9}, "list_of_orders": [{"order": "parallel spins", "energy_meV_per_magnetic_atom": 0}, {"order": "spins opposed in none of the Co–Ni1 pairs at 2.39 Å, none of the Ni1–Ni2 pairs at 2.52 Å, none of the Co–Co pairs at 2.60 Å, all of the Co–Ni1 pairs at 2.74 Å and none of the Co–Co pairs at 3.58 Å", "energy_meV_per_magnetic_atom": 50}, {"order": "spins opposed in none of the Co–Ni1 pairs at 2.39 Å, none of the Co–Co pairs at 2.60 Å, none of the Co–Ni1 pairs at 2.74 Å and all of the Co–Co pairs at 3.58 Å (0.9 μB on only half of the Ni)", "energy_meV_per_magnetic_atom": 89}, {"order": "spins opposed in all of the Co–Ni1 pairs at 2.39 Å, all of the Co–Co pairs at 2.60 Å, all of the Co–Ni1 pairs at 2.74 Å and all of the Co–Co pairs at 3.58 Å (0.5 μB on only half of the Ni)", "energy_meV_per_magnetic_atom": 138}]}, "ground_state": {"method": "r²SCAN", "program": "dft", "energy_above_hull_meV_per_atom": 42}, "notes_on_the_results": {"notes": ["By their coarse meshes of k-points, the list's energies can be several meV off.", "The polarisation is averaged over about 0.1 eV, and is negative since it favours the minority spin.", "Another structure of this formula, one from Alexandria in space group I-4m2, lies 24 meV per atom below the crystal.", "This is the lowest state found from 19 collinear starts. The list's distances and energies, per Co or Ni atom, are from rougher runs with fewer k-points, on the structure relaxed from parallel spins. With the two compared states relaxed and with the full k-points, the best other state lies 47 meV per Co or Ni atom higher. The list leaves out further states, from +102 up."]}}